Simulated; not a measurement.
{"formula": "PtAg", "space_group": "Pmmn", "property": "orbital make-up of the electronic states", "method": {"name": "r²SCAN, with Löwdin's projections of the states", "program": "our DFT code", "known_error": "In our tests on 61 crystals, our DFT code and VASP agreed within 0.05 eV on a centre and 1 point on a share nine times in ten, but another choice of orbitals often changes a share by 10 to 60% of itself, and typically moves a centre by 0.1 eV, or by 0.3 for an early metal's d and 0.7 for a metal's p."}, "notes": ["Our DFT code projects the states on free atoms' orbitals, made orthogonal by Löwdin's method, and our own script averages over energy, so counts and shares are approximate.", "A shell's centre is the mean energy of the middle 80% of its filled states, over all its element's atoms, and its marks are the means around their 10% and 90% points. Its count includes its share of the bonds, so a formally empty shell has one too.", "Energies are from the Fermi level, and states are counted down to −12 eV. A shell may have gaps between its marks, so its centre is a mean and needn't be a level. Weight in a distant band can pull a mark far out, and the centre too.", "Densities of states are of both spins, and are converged to about 5%, except beside narrow peaks and in dips. Those at the Fermi level are averaged over about 0.1 eV, so beside a steep edge they take in its tail.", "The rest of the states lies in shells that aren't named, such as most elements' outer s, or in no orbital, as between the atoms. Most metals' empty p shells aren't projected on, so their neighbours' counts and shares take in part of that weight.", "These states are calculated without spin–orbit coupling, which would split Pt 5d."], "values": {"filled_shells": {"Pt 5d": {"electrons_per_atom": 9.1, "centre_eV": -2.83, "lower_mark_eV": -5.5, "upper_mark_eV": -0.9}, "Ag 4d": {"electrons_per_atom": 9.9, "centre_eV": -4.55, "lower_mark_eV": -6.1, "upper_mark_eV": -2.5}}, "states_at_the_fermi_level_per_eV_per_atom": 0.38, "mean_states_per_eV_per_atom_in_ranges_from_the_fermi_level": {"−1.5 to 0 eV": 1.0, "−0.3 to 0 eV": 0.39, "0 to 0.3 eV": 0.39, "0 to 1.5 eV": 0.34}, "shares_at_the_fermi_level_percent": {"Pt 5d": 69, "Ag 4d": 4, "the rest": 27}, "states_at_the_fermi_level_per_eV_per_atom_of_its_element": {"Pt 5d": 0.52, "Ag 4d": 0.034}}, "structure": {"origin_choice": 2, "cell": {"a": 2.802, "b": 4.747, "c": 4.871}, "sites": [["Pt", "2a", 0.25, 0.25, 0.0116], ["Ag", "2b", 0.25, 0.75, 0.4854]], "relaxed_in": "r²SCAN", "starting_structure": "a calculated one from the Alexandria database"}, "ground_state": {"method": "r²SCAN", "program": "our DFT code", "energy_above_hull_meV_per_atom": 37, "magnetic_order": "none"}, "notes_on_the_results": {"notes": ["Within 1.5 eV of the Fermi level the density of states, per eV and atom and averaged over about 0.1 eV, is highest (1.67) at −1.20 eV. Within 1.5 eV of the Fermi level it is lowest (0.27) at the upper end of that range.", "The remaining notes are on the crystal's structure and ground state.", "The crystal lies 37 meV per atom above another structure of this formula, one from the Materials Project in space group R-3m."]}, "run_times": {"this_property": ["Our DFT code, r²SCAN single point with density of states (4 atoms, 728 k-points, 4,508-point k-mesh for the density of states): 68 s on 4 vCPUs (Intel Xeon)."]}}